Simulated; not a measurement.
{"formula": "Au2Sb", "space_group": "Cmcm", "property": "Mössbauer parameters", "of": {"nucleus": "121Sb"}, "method": {"name": "r²SCAN", "program": "dft", "known_error": "In our tests its isomer shifts missed 16 measured ones by 0.5 mm/s on average, and its quadrupole couplings missed 83 measured ones of various elements, three of them Sb's, by 10% in the median."}, "notes": ["The parameters are for atoms at rest. Velocities are for the γ ray of 37.13 keV. The coupling is eQVzz, for the ground level's tabulated quadrupole moment Q of −543 mb (Stone, IAEA, INDC(NDS)-0833, 2021).", "The isomer shift is against InSb, from the density at the nucleus by a straight line that is fitted to the measured shifts of 16 sites. In our tests that line put InSb itself at +0.47 mm/s, and not at zero. How well it ranks similar crystals hasn't been tested.", "Spin–orbit coupling is left out, which can move the gradients at and beside Au and Sb. In our tests it moved some heavy elements' by next to nothing, and Bi's in Bi₂Se₃ by over half."], "values": {"sites": {"Sb": {"isomer_shift_mm_per_s": -2.0, "quadrupole_coupling_mm_per_s": 2.86, "Vzz_1e21_V_per_m2": -6.52, "asymmetry": 0.39, "Vzz_axis": "along c (towards a neighbouring Au)"}}}, "structure": {"cell": {"a": 4.039, "b": 11.746, "c": 5.569}, "sites": [["Au", "4c", 0, -0.0044, 0.25], ["Au", "4c", 0, 0.66, 0.25], ["Sb", "4c", 0, 0.334, 0.25]], "relaxed_in": "r²SCAN", "starting_structure": "a calculated one from the Alexandria database"}, "ground_state": {"method": "r²SCAN", "program": "dft", "energy_above_hull_meV_per_atom": 46, "magnetic_order": "none"}, "notes_on_the_results": {"notes": ["By Löwdin's projections, Sb's valence shell holds 1.85 s and 3.42 p electrons, of which the p orbital along the axis of Vzz holds 1.17 electrons, and the two across it 1.12 each on average. These counts move charge from anions to cations, so they compare only between sites with like neighbours, and to about 0.03 electron. In our tests an imbalance of under 0.2 electron followed the gradient poorly. In a few test crystals an s electron was worth about −19 mm/s of shift, and a p electron +1.", "The remaining notes are on the crystal's structure and ground state.", "Another structure of this formula, one from Alexandria in space group Pnma, lies 6 meV per atom below the crystal."]}, "run_times": {"this_property": ["r²SCAN single point with electric field gradients, 2 runs (6 atoms): 13 s (3,000 k-points) and 14 s (1,536 k-points) on 16 vCPUs.", "r²SCAN single point (6 atoms, 648 k-points): 39 s on 4 vCPUs (Intel Xeon).", "Together these used 9.8 vCPU-minutes."]}}